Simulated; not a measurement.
{"formula": "Ag2CdGeS4", "space_group": "Pmn2_1", "property": "point defect", "of": {"defect": "Pm on Cd's site"}, "method": {"name": "HSE06 supercell at one k-point, with the atoms held where r²SCAN left them after a search in PBEsol, and corrected for its size, with the 4f electrons of Pm held in the core, as many as Pm³⁺ has", "program": "VASP 6.6.1, with our DFT code for the band gap and the permittivities, and pydefect 0.10.1 for the correction", "known_error": "This sort of defect wasn't checked systematically, but donors' levels deeper than 0.1 eV were 0.3 eV from measured ones on average, and anion vacancies' 0.5 eV; any level at which the 4f shell of Pm gains or loses an electron is missing, and so is any charge that needs one."}, "notes": ["Charges from +1 to −1 were calculated, in a supercell of 48 atoms whose images lie 9.7 Å apart. There, at one mean-value k-point, away from Γ, VASP relaxed ten defect structures with PBEsol, and then, with r²SCAN, the best at each charge that the defect held. A relaxation stops, often at its first step in the second functional, once it is predicted to gain under 4 meV more in the first or 8 meV in the second, and that gain is counted. One that runs out of steps may have up to 50 meV left. The size correction (after Kumagai and Oba) uses a static permittivity of 8.6 to 9.6 by axis.", "The 4f electrons of Pm are held in the core, so any band edge, level or trapping that they would bring is left out.", "A DX centre isn't ruled out, since the search has missed that deep state of charge −1 in other such donors. Only the nearest neighbours are listed, so longer bonds may be left out.", "A shallow level's depth isn't the hybrid's own, since the model takes its mass and permittivity from the study in r²SCAN.", "The remaining notes are on the crystal's structure and ground state.", "r²SCAN puts Cu's and Ag's filled d levels too high, so such a compound's gap is typically 0.6 to 1.1 eV too narrow, and can close."], "caution": "Some of these results are doubtful; see the notes after them.", "structure": {"cell": {"a": 7.79, "b": 7.096, "c": 6.656}, "sites": [["Ag", "4b", 0.242, 0.1725, 0], ["Cd", "2a", 0, 0.3583, 0.4812], ["Ge", "2a", 0, 0.6734, 0.9847], ["S", "2a", 0, 0.3809, 0.8657], ["S", "2a", 0, 0.68, 0.319], ["S", "4b", 0.2317, 0.8308, 0.8778]], "relaxed_in": "r²SCAN", "starting_structure": "a calculated one from the Materials Project"}, "values": {"host_band_gap_eV": 1.76, "stable_charges": [1, 0], "further_charges_may_be_stable": true, "transition_levels": [{"charges": "+1/0", "above_valence_band_eV": 1.73, "below_conduction_band_eV": 0.03, "kind": "shallow donor"}]}, "ground_state": {"method": "r²SCAN", "program": "our DFT code", "energy_above_hull_meV_per_atom": 0, "magnetic_order": "none"}, "notes_on_the_results": {"notes": ["VASP then ran HSE06 on four of the defect's structures and on the perfect cell, with the atoms held. Those are the states that were stable in r²SCAN or might become so, and the hybrid hasn't tested any other charge. The valence-band top is the perfect cell's highest level, moved by r²SCAN's step from its k-point to the true top, and the gap of 1.8 eV is HSE06's by our DFT code.", "As the Fermi level rises through the gap, the defect's charge goes from +1 to 0. (+1/0) is shallow: no deeper state of its electron was found, and a hydrogen-like model with a calculated band mass of 0.18 free-electron masses binds it by roughly 0.029 eV. No negative state was found to be stable in the gap (though the crossing (+1/−1) lies only 0.24 eV inside the conduction band).", "Counting from the valence-band top, the study from r²SCAN's energies, in the same gap, has (+1/0) shallow, about 0.029 eV from the conduction-band bottom by a hydrogen-like model.", "At a charge of +1, it has 5 S at 2.71 to 3.22 Å, where Cd had 4 S at 2.52 to 2.58 Å, and lies 0.6 Å off the site.", "Another form of this crystal is 3 meV per atom lower, so this one may be unstable to a distortion that this supercell can't hold."]}, "run_times": {"this_property": ["Our DFT code, r²SCAN single point (16 atoms, 36 k-points): 12 s on 4 vCPUs (AMD EPYC).", "Our DFT code, HSE06 single point (16 atoms, 54 k-points): 1.9 min on 16 vCPUs (AMD EPYC).", "Our DFT code, r²SCAN single point with band energies (16 atoms, 54 k-points, bands at 4 k-points): 22 s on 4 vCPUs (AMD EPYC).", "Our DFT code, r²SCAN DFPT Γ-point phonons, permittivity and Born charges with their ground state (16 atoms, 72 k-points, 294-point k-mesh for the density and further k-points of its own for the field's response): 6.5 min on 16 vCPUs (Intel Xeon).", "pydefect, finite-size charge corrections, 17 runs: 2 to 3 s each on 4 vCPUs, summing to 36 s.", "Its runs, timed or not, include those on the perfect crystal, and the semilocal search for the defect's structures."]}}